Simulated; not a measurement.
{"formula": "MnPdGe", "space_group": "P-62m", "property": "electric field gradients and quadrupole couplings", "method": {"name": "r²SCAN", "program": "dft", "known_error": "In our tests on 74 crystals, none a known magnet or with a U, 83 quadrupole couplings lay typically 10% from the measured ones, but small ones can be far off, and in four salts with nearly degenerate d orbitals Fe's Mössbauer splittings were mostly 1.6 to 3 times too large."}, "notes": ["The gradients are for atoms at rest. Vzz is the tensor's principal value of largest size. A coupling is the size of eQVzz/h, for the isotope's tabulated quadrupole moment Q (Stone, IAEA, INDC(NDS)-0833, 2021). A site's number counts its element's sites in the structure's order.", "The gradients are those of the magnetic state, whose order, uneven filling of the orbitals or slight distortion can give a site a gradient or an asymmetry that the structure's symmetry forbids. Where it makes a site's atoms differ, the largest is given. An NQR line leaves out the hyperfine field of that order, which would split it.", "The remaining notes are on the crystal's structure and ground state.", "r²SCAN can give a metal moments that are too large, or that the real one lacks, and can choose the wrong order.", "r²SCAN's large moments on Mn made several metals' volumes over 5% too large in our tests."], "caution": "Some of these results are doubtful; see the notes after them.", "structure": {"cell": {"a": 6.617, "c": 3.653}, "sites": [["Mn", "3f", 0.4112, 0, 0], ["Pd", "3g", 0.7395, 0, 0.5], ["Ge", "1a", 0, 0, 0], ["Ge", "2d", "1/3", "2/3", 0.5]], "relaxed_in": "r²SCAN", "starting_structure": "a measured one from the Crystallography Open Database"}, "values": {"sites": {"Mn": {"Vzz_1e21_V_per_m2": -0.63, "asymmetry": 0.49, "Vzz_axis": "at right angles to c (towards a neighbouring Ge)", "isotope": "55Mn", "quadrupole_coupling_size_MHz": 5.06, "highest_NQR_line_MHz": 1.46}, "Pd": {"Vzz_1e21_V_per_m2": null}, "Ge1": {"Vzz_1e21_V_per_m2": -2.89, "asymmetry": 0.0, "isotope": "73Ge", "quadrupole_coupling_size_MHz": 13.7, "highest_NQR_line_MHz": 2.28}, "Ge2": {"Vzz_1e21_V_per_m2": 1.95, "asymmetry": 0.0, "isotope": "73Ge", "quadrupole_coupling_size_MHz": 9.24, "highest_NQR_line_MHz": 1.54}}}, "ground_state": {"method": "r²SCAN", "program": "dft", "energy_above_hull_meV_per_atom": 0, "magnetic_order": "ferromagnetic"}, "notes_on_the_results": {"notes": ["In 10²¹ V/m², Vzz comes out as −2.52 (asymmetry 0.97) at Pd. That isn't given as a value, since it's what is left of large parts that cancel, on which our codes have disagreed.", "By Löwdin's projections, Mn's d orbitals hold 5.55 electrons, and dxy + dx²−y² − (dxz + dyz)/2 − dz² is +0.03, with z along the axis of Vzz. These counts move charge from anions to cations, so they compare only between sites with like neighbours, and to about 0.03 electron. A positive imbalance makes Vzz more positive, but uneven p orbitals, which aren't counted, often outweigh it.", "At Ge1 and Ge2, a coarser mesh of k-points may change the gradient by up to a quarter, or by 0.04 × 10²¹ V/m² where it is small.", "Where the asymmetry is near 1, Vzz's sign and axis say little."]}, "run_times": {"this_property": ["r²SCAN single point with electric field gradients, 2 runs (9 atoms, spin-polarised): 46 s (1,700 k-points) and 2.2 min (3,234 k-points) on 16 vCPUs (Intel Xeon).", "r²SCAN single point (9 atoms, 1,024 k-points, spin-polarised): 33 s on 16 vCPUs (AMD EPYC).", "Together these used 57 vCPU-minutes."]}}